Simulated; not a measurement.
{"formula": "Sr3WO6", "space_group": "R-3", "property": "point defect", "of": {"defect": "Li on Sr's site"}, "method": {"name": "r²SCAN supercell at one k-point, searched from several starting structures in PBEsol, corrected for its size, and set against HSE06's band edges", "program": "VASP 6.6.1, with our DFT code for the band edges and the permittivity, and pydefect 0.10.1 for the correction", "known_error": "Twenty-four acceptors' levels were 0.26 eV from measured ones on average, and mostly too deep, and localised holes were up to 0.8 eV too deep; formation energies were 0.5 eV off for Schottky and Frenkel pairs, nearly all in halides, and a like calculation of neutral oxygen vacancies was 0.8 eV off."}, "notes": ["Charges from +1 to −1 were calculated, in a supercell of 60 atoms whose images lie 9.8 Å apart. There, at one mean-value k-point, away from Γ, VASP relaxed nine defect structures with PBEsol, and then, with r²SCAN, the best at each charge that the defect held. A relaxation stops, often at its first step in the second functional, once it is predicted to gain under 4 meV more in the first or 8 meV in the second, and that gain is counted. One that runs out of steps may have up to 50 meV left. The size correction (after Kumagai and Oba) uses a static permittivity of 11.9 to 13.5 by axis.", "This Li has no valence electron left to give once the defect's charge is −1, so at +1 the further holes are on the host's atoms. Only the nearest neighbours are listed, so longer bonds may be left out. In such a compound of W, HSE06's gap may be too wide as well as too narrow, and the levels' depths err with it. The edges' error also passes into the formation energies of charged states, and of those with a shallow or localised carrier.", "The remaining notes are on the crystal's structure and ground state.", "In a wide-gap oxide of Ti, V, Nb, Ta, Mo or W, the gap in r²SCAN is typically 0 to 15% below the measured edge of absorption, by our tests."], "caution": "Some of these results are doubtful; see the notes after them.", "structure": {"cell": {"a": 9.828, "c": 11.479}, "sites": [["Sr", "18f", 0.0403, 0.2696, 0.2061], ["W", "3a", 0, 0, 0], ["W", "3b", 0, 0, 0.5], ["O", "18f", 0.0256, 0.1707, 0.9013], ["O", "18f", 0.0259, 0.1764, 0.4071]], "relaxed_in": "r²SCAN", "starting_structure": "a calculated one from the Alexandria database"}, "values": {"host_band_gap_eV": 4.73, "stable_charges": [1, 0, -1], "transition_levels": [{"charges": "+1/0", "above_valence_band_eV": null, "below_conduction_band_eV": null}, {"charges": "0/-1", "above_valence_band_eV": 1.59, "below_conduction_band_eV": 3.14, "kind": "hole localised at the defect"}], "formation_energy_with_fermi_level_at_valence_band_top_eV": {"+1": 1.48, "0": 1.65, "-1": 3.25}, "formation_energy_with_fermi_level_in_mid_gap_eV": 0.88, "growth_for_these_energies": {"favours_the_defect": "most", "chemical_potentials_from_elements_at_0_K_eV": {"Li": -2.47, "Sr": -4.85}, "in_equilibrium_with": ["O₂ gas at 1000 K and 1 bar", "solid Sr₂WO₅ from our own calculations", "solid Li₄WO₅ (structure by analogy)"]}, "unpaired_electrons": {"+1": 0, "0": 1, "-1": 0}, "capture_of_a_carrier": {"charge_before": 0, "captures": "electron", "zero_phonon_line_eV": 3.14, "relaxation_energy_eV": 1.38, "mean_phonon_energy_meV": 54, "huang_rhys_factor": 25.7, "classical_barrier_to_nonradiative_capture_eV": 0.57, "emission_peak_if_radiative_eV": 1.76, "emission_width_at_300_K_eV": 0.73}}, "ground_state": {"method": "r²SCAN", "program": "our DFT code", "energy_above_hull_meV_per_atom": 22, "magnetic_order": "none"}, "notes_on_the_results": {"notes": ["Aligned by the mean electrostatic potential, HSE06's valence-band top lies 0.72 eV below r²SCAN's, and its conduction-band bottom 0.42 eV above r²SCAN's, whose gap is 3.59 eV with the supercell's settings. These values leave out spin–orbit coupling, which narrows the ground state's gap by 0.06 eV. Unless it is said below, a deep level stays put while those edges move, so its depth changes by that edge's shift.", "The level (+1/0) isn't settled, since if the localised hole comes out too deep, it comes out too near the valence band. The crossing (+1/−1) doesn't depend on that, and lies 0.88 eV above the valence-band top. At the level (0/−1) the hole is localised on a pair of O that were 2.70 Å apart. Its energy is taken from the orbital that it empties, in the distorted cell with that orbital filled, since r²SCAN would spread it out, and moves with the valence-band top from r²SCAN to HSE06.", "At a charge of −1, it has 3 O at 2.01 to 2.03 Å, where Sr had 6 O at 2.46 to 2.59 Å (of which 3 O are now 3.02 to 3.71 Å away), and lies 0.9 Å off the site. At a charge of +1, it has 3 O at 1.95 to 2.11 Å, where Sr had 6 O at 2.46 to 2.59 Å (of which 3 O are now 2.89 to 3.56 Å away), and lies 0.8 Å off the site, and one O atom has moved 1.1 Å towards the defect's site, and two O have formed a bond of 1.51 Å. At a charge of 0 the defect has the localised hole. It is shared by two O, which close from 2.70 to 2.30 Å and hold 58% and 31% of its orbital.", "At a charge of 0 the defect can capture an electron from the conduction-band bottom, which frees 3.14 eV. The atoms then move, by 3.6 amu^½ Å in mass-weighted distance, and give 1.38 eV to phonons, so the emission peaks at 1.76 eV. Of that relaxation, 0.39 eV is the correction for the cell's size, mostly for the ions' polarisation beyond it. The motion and its forces are only those within the cell. By the forces that set off that motion, the phonons' mean energy is 54 meV, and so the Huang–Rhys factor is 26. That makes the band 0.64 eV wide at half its height in the cold, and 0.73 eV at 300 K. The two states' parabolas cross 0.57 eV up, which is the classical barrier to capture without light. Any error in HSE06's gap passes into these energies. Stiff modes rule the phonons' mean energy, so the Huang–Rhys factor is a lower bound. The electron is taken from its band's edge, though by this method it first traps itself in this crystal, by 0.57 eV, which would lower the zero-phonon line by as much. In our tests in GaN, this method's emission peaks were 0.15 to 0.9 eV too low.", "By this method a hole also traps itself in the perfect crystal, by 0.86 eV, so no more than the rest of its depth binds it to the defect.", "These numbers aren't settled, and are only for information. Counted from the valence-band top, the runs put the level (+1/0) at 0.17 eV.", "O₂ is taken as no richer than at 1000 K and 1 bar, and all else is at 0 K. With the Fermi level less than 1.49 eV below the conduction-band bottom its energy is below zero, so it would form until it had pushed the Fermi level back.", "The remaining notes are on the crystal's structure and ground state.", "The crystal lies 22 meV per atom above another structure of this formula, one from the Materials Project in space group P1."]}, "run_times": {"this_property": ["Our DFT code, r²SCAN single point (20 atoms, 32 k-points): 9 s on 4 vCPUs (Intel Xeon).", "Our DFT code, HSE06 single point with band energies (20 atoms, 3×3×3 k-mesh, bands at 1 k-point): 35 s on 16 vCPUs (AMD EPYC).", "Our DFT code, r²SCAN single point with band energies (20 atoms, 54 k-points, bands at 4 k-points): 16 s on 4 vCPUs (Intel Xeon).", "Our DFT code, r²SCAN DFPT Γ-point phonons, permittivity and Born charges with their ground state (20 atoms, 32 k-points, further k-points of its own for the field's response): 34 s on 16 vCPUs (AMD EPYC).", "pydefect, finite-size charge corrections, 15 runs: 2 to 3 s each on 4 vCPUs (Intel Xeon), summing to 31 s.", "Its runs, timed or not, include those on the perfect crystal, and any on an element, but not those behind its hull of competing phases."]}}